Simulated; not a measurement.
{"property": "XPS core-level shifts at a defect", "host": "bixbyite Y₂O₃", "formula": "Y2O3", "space_group": "Ia-3", "defect": "Hf on a site of Y", "symbol": "Hf_Y(-1)", "charge": -1, "series": ["Core-level shifts of Hf in bixbyite Y₂O₃", "Core-level shifts of the host's atoms around a guest on a site of Y in bixbyite Y₂O₃"], "method": "Every value is calculated by DFT, and not measured, in the plane-wave PAW program VASP 6.6.1. The cell has 160 sites, on a lattice from r²SCAN in our DFT code, with one mean-value k-point, a cutoff of 410 eV and the PAW files Hf_sv_GW, O and Y_sv. The start is the lowest state of this charge in an earlier search of many sites, shapes and spins, in r²SCAN and HSE06. Its relaxation is in the meta-GGA r²SCAN, as a closed shell. That state's bonds, charges and core levels are used to choose at most three atoms, within 5.5 Å of the defect. On that structure, r²SCAN, the screened hybrid HSE06 and the GGA PBEsol give each one's binding energy as the difference of two total energies (ΔSCF), without and with a whole core hole. Its electron leaves the cell, the valence electrons relax, and the atoms and the other core electrons are held. The hole has no spin, and there is no spin–orbit coupling. Such an energy holds a constant of the PAW file, so only its shift is given, from a reference in the same supercell. Our own code aligns each cell with the perfect one by its far atoms' core levels, and takes out the potential of a charged defect's images, as Kumagai and Oba's point charges (Phys. Rev. B 89, 195205) in the crystal's calculated static permittivity. Bader charges are from critic2, with the smooth valence density summed in the whole density's basins, so they can differ from all-electron ones. The warm-ups start from neutral atoms' density, which in a charged cell draws a harmless warning from VASP's mixer (BRMIX).", "definitions": "A positive shift is to a higher binding energy. It's that between two peaks of one sample, with one Fermi level, in the limit of few defects. A defect that moves the Fermi level also moves all the peaks together, which isn't counted. A charged defect's own potential is counted, with no screening by free carriers or by a nearby defect of the other sign. The initial-state part is from the Kohn–Sham core level in the ground state, and the screening part is the rest, which is negative where the electrons screen the hole better than at the reference. The final state is the one that an SCF with a closed shell reached, and there are no satellites, widths or intensities. Few atoms lie beside a dilute defect, so a shift doesn't show that its peak could be seen. A small v is a vacancy.", "lab_check": "This method missed its lab check, whose mark was a mean miss of 25%. On 36 shifts of a host's atom with one or two known bonds changed, r²SCAN's mean miss was 0.63 eV, or 56% of the measured shifts' mean size (59% in HSE06 and 52% in PBEsol). Of the 34 that were measured at 0.3 eV or more, it gave 33 the right sign and 1 almost no shift, but it gave the smaller shift of Si–H in silicon the wrong sign. All are lines of O, C, Si, Ge or As, so no metal's line was checked, and none was measured at a lone defect in a bulk crystal. They are of the same bond at a surface, at an interface or in a film, where its strain, screening and charge differ. Our shift was too large in 13 of the 14 where our defect was charged (mostly O–H), and too small in 15 of the 22 where it was neutral. On 6 shifts between two forms of a guest, mostly in heavily doped or implanted samples, r²SCAN's mean miss was 2.55 eV (89%), with every sign right. Most of that miss is from two shifts in SiO₂ between forms of opposite charge, which it made about 2.5 times too large.", "known_error": "In our tests in r²SCAN, a cell about twice as large moved 35 shifts at 16 charged defects by a mean 0.02 eV (1.5% of their mean size) and at most 0.08, and 12 shifts at 6 neutral ones by a mean 0.04 eV (6%) and at most 0.15, at a deep defect in silicon. A cutoff of 600 eV with harder PAW files for the light elements moved 20 shifts by a mean 0.01 eV (0.7%). Like atoms' core levels in the perfect cells differ by up to 0.04 eV, and mostly by under 0.01, so a shift of under 0.1 eV means little. Searching 61 defects again, with three times the random moves, found a lower state at 7 of their 183 stable charges (4%).", "notes": ["In our tests on a few gas molecules, this PAW file for Hf, with its frozen core, made Hf 4f shifts from the HfO₂ molecule's line about 0.3 eV (19%) larger than all-electron ΔSCF's in PySCF."], "lines": [{"line": "Hf 4f", "atom": "Hf1", "which": "the defect's own Hf", "neighbours_in_r²SCAN": "6 O at 2.08 to 2.76 Å", "Bader_charge_in_r²SCAN_e": 1.78, "against": "the line of Hf_Y(+1) in the same crystal", "shift_eV": {"r²SCAN": -1.65, "HSE06": -1.75, "PBEsol": -1.36}, "agreement_between_methods": "The three methods agree on the sign. They span 0.39 eV, or 25% of their mean size.", "parts_in_r²SCAN_eV": {"initial_state": -1.04, "screening": -0.61}, "alignment_and_images_included_in_r²SCAN_eV": -0.45, "reference_sites_in_r²SCAN": [{"neighbours": "6 O at 2.09 to 2.19 Å", "Bader_charge_e": 2.6}]}, {"line": "O 1s", "atom": "O7", "which": "the O whose bonds the defect changes most, or one of several such, which is on or near a site of its own, 2.8 Å from the nearest part of the defect", "neighbours_in_r²SCAN": "3 Y at 2.19 to 2.27 Å and 1 Hf at 2.76 Å", "Bader_charge_in_r²SCAN_e": -1.45, "against": "the line of O in the perfect crystal", "shift_eV": {"r²SCAN": -0.79, "HSE06": -0.82, "PBEsol": -0.76}, "agreement_between_methods": "The three methods agree on the sign. They span 0.06 eV, or 8% of their mean size.", "parts_in_r²SCAN_eV": {"initial_state": -0.61, "screening": -0.18}, "alignment_and_images_included_in_r²SCAN_eV": -0.18, "reference_sites_in_r²SCAN": [{"neighbours": "4 Y at 2.25 to 2.33 Å", "Bader_charge_e": -1.47}]}, {"line": "Y 3d", "atom": "Y10", "which": "of the Y at and around the defect, the one with the largest initial-state shift, which is on or near a site of its own, 3.5 Å from the nearest part of the defect", "neighbours_in_r²SCAN": "6 O at 2.24 to 2.46 Å", "Bader_charge_in_r²SCAN_e": 2.09, "against": "the line of Y on the same kind of site in the perfect crystal", "shift_eV": {"r²SCAN": -1.01, "HSE06": -1.08, "PBEsol": -0.91}, "shift_from_the_mean_line_of_all_its_sites_eV": {"r²SCAN": -1.04, "HSE06": -1.11, "PBEsol": -0.93}, "agreement_between_methods": "The three methods agree on the sign. They span 0.17 eV, or 17% of their mean size.", "parts_in_r²SCAN_eV": {"initial_state": -0.46, "screening": -0.55}, "alignment_and_images_included_in_r²SCAN_eV": -0.18, "reference_sites_in_r²SCAN": [{"share": 0.25, "neighbours": "6 O at 2.28 Å", "Bader_charge_e": 2.21, "shift_from_the_mean_eV": 0.08}, {"is_this_atom's": true, "share": 0.75, "neighbours": "6 O at 2.25 to 2.33 Å", "Bader_charge_e": 2.2, "shift_from_the_mean_eV": -0.03}]}], "structure_in_r²SCAN": {"shape": "One Hf lies 0.40 Å from a 6-fold site of Y, with 6 O at 2.08 to 2.76 Å. The site of Y that holds Hf is of kind 2 of 2, which has 6 O at 2.25 to 2.33 Å in the perfect crystal.", "largest_force_eV_per_Å": 0.02, "triplet_above_the_closed_shell_at_this_structure_and_k_point_eV": 0.9, "nearest_and_most_shifted_atoms": {"columns": "atom, x, y and z (Å from the defect's middle), Bader charge (e), and initial-state shift (eV; Hf 4f, O 1s and Y 3d) from its own site in the perfect crystal, or for one of the defect's own atoms from its reference", "rows": ["Hf1 0.000 0.000 0.000 +1.78 -1.04", "O2 1.461 -1.363 0.580 -1.44 -0.07", "O3 -0.823 -1.366 -1.344 -1.44 +0.02", "O4 -1.429 1.097 1.083 -1.43 -0.06", "O5 1.349 1.324 1.127 -1.46 +0.04", "O6 -0.981 1.350 -1.618 -1.46 -0.16", "O7 1.926 1.006 -1.710 -1.45 -0.61", "Y8 -0.144 2.492 2.372 +2.19 -0.17", "Y9 2.865 -0.177 1.991 +2.19 -0.15", "Y10 -2.289 -0.300 2.637 +2.09 -0.46", "Y11 -2.425 2.522 -0.297 +2.21 -0.28", "Y12 -2.405 -0.161 -2.579 +2.19 -0.15", "Y13 0.476 -2.690 2.257 +2.10 -0.39", "Y14 -2.322 -2.720 -0.157 +2.11 -0.35", "Y15 2.837 2.442 -0.314 +2.21 -0.21", "Y16 0.584 2.414 -2.880 +2.20 -0.18", "O17 -3.578 -1.317 1.114 -1.47 -0.34", "O18 -1.030 -1.879 3.683 -1.46 -0.43", "Y19 2.891 -0.173 -3.284 +2.19 -0.33", "O20 -3.792 1.443 3.514 -1.47 -0.39"]}, "references": {"Hf_Y(+1)": "One Hf lies on a 6-fold site of Y, with 6 O at 2.09 to 2.19 Å. The site of Y that holds Hf is of kind 2 of 2, which has 6 O at 2.25 to 2.33 Å in the perfect crystal."}, "primitive_cell_Å": ["5.3045 5.3045 5.3045", "5.3045 -5.3045 -5.3045", "-5.3045 5.3045 -5.3045"], "supercell_matrix": [[-1, 1, 0], [0, -1, 1], [1, 2, 1]], "nearest_image_Å": 15}, "run_times": ["r²SCAN relaxation in VASP, with core levels and a triplet's single point, 2 runs (160 atoms): 2,427 to 4,397 s each on 16 vCPUs (AMD EPYC).", "r²SCAN relaxation of the perfect cell in VASP, with core levels and Bader charges (160 atoms): 566 s on 16 vCPUs (AMD EPYC).", "r²SCAN single point in VASP, and its Bader charges in critic2, 3 runs (160 atoms): 401 to 779 s each on 16 vCPUs (AMD EPYC, Intel Xeon).", "r²SCAN single points without a core hole and with each, in VASP, from a semilocal warm-up, 4 runs (160 atoms): 897 to 3,636 s each on 16 vCPUs (AMD EPYC, Intel Xeon).", "HSE06 single point without a core hole, in VASP, from a semilocal warm-up, 3 runs (160 atoms): 3,757 to 4,591 s each on 16 vCPUs (AMD EPYC, Intel Xeon).", "HSE06 single point with a core hole, in VASP, from a semilocal warm-up, 7 runs (160 atoms): 3,004 to 4,397 s each on 16 vCPUs (AMD EPYC, Intel Xeon).", "PBEsol single points without a core hole and with each, in VASP, from a semilocal warm-up, 4 runs (160 atoms): 484 to 1,552 s each on 16 vCPUs (AMD EPYC, Intel Xeon).", "PBEsol single point without a core hole, in VASP, from a semilocal warm-up (160 atoms): 256 s on 16 vCPUs (AMD EPYC)."]}